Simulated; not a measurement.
{"molecule": "Mo(C2H4)(CO)2", "what": "The cross section and rate for the ionisation of dicarbonyl(ethylene)molybdenum by electrons, with its polarisability, in the gas", "formula": "C4H4MoO2", "ligands": {"C2H4": "ethylene", "CO": "carbonyl"}, "about": "Each species is calculated as one molecule in vacuum, in its lowest form found. Molecules are chosen to fill series, and some have never been made.", "series": ["The ions of M(C2H4)(CO)2, in the gas", "The ions of Mo(CO)2L (L neutral), in the gas", "The ions of Mo(C2H4)(CO)ₙ, in the gas"], "method": {"structure": "The lowest form found of the neutral, a singlet, from starts that the learned potential OrbMol-v2 proposed. It was relaxed in ωB97X-D3(BJ), in PySCF.", "cross_section": "The binary-encounter-Bethe (BEB) model of Kim and Rudd (Phys. Rev. A 50, 3954), a formula with no fitted constant, on the binding and kinetic energies of Hartree–Fock orbitals from PySCF 2.15.1. Those are in def2-TZVP. The level with the largest share (82%) of the orbital that ωB97X-D3(BJ)'s ion lacks is moved to ωB97M-V's vertical ionisation energy, as is any that lies above that, and the others keep Hartree–Fock's energies, which are often too deep. The rates depend strongly on those levels, so they're rougher than the peak. It's the total over all the ions that a collision gives, but leaves out excitation followed by autoionisation. Orbitals of like energies are listed together. Atoms beyond Ne have that basis uncontracted, and SBKJC core potentials, after Huo and Kim (Chem. Phys. Lett. 319, 576). Ionisation from those cores is left out.", "on_G₀W₀'s_levels": "The same sum, on ωB97X-D3(BJ)'s orbitals in that basis, with their binding energies from PySCF's G₀W₀ (density-fitted, by analytic continuation), and with no level moved. Each estimates a band of the photoelectron spectrum, without spin–orbit coupling, though beyond about 20 eV a real band often breaks up into satellites. Levels that DFT puts deeper than 40 eV only keep DFT's energies, and are marked so. A level's make-up is Löwdin's, in the free atoms' orbitals.", "dipole_and_polarisability": "ωB97M-V without its VV10 term, in PySCF, with all electrons in x2c-TZVPPall and diffuse functions. The polarisability is the electronic part alone, from the dipole in small static fields."}, "checks_against_measurements": ["On 1 measured peak cross section of a transition metal's compound, BEB on Hartree–Fock's levels is off by 0.30 Å² (2.0%), but that is too few to judge. BEB on G₀W₀'s levels is off by 9.7%.", "The rates, and the cross sections away from the peak, aren't checked.", "On 23 measured first photoelectron bands of transition metals' compounds (mostly closed shells), G₀W₀ is off by a mean of 0.25 eV (2.6%) and at most 0.7 eV, which passes the limit of 5% that was set beforehand. Their deeper levels aren't checked.", "On 16 measured polarisabilities (of hydrides, halides, three metallocenes and OsO4), ωB97M-V is off by a mean of 0.31 Å³ (3.6%), which passes the limit of 6% that was set beforehand, as do its trends. It had no case like this one, so this counts as unchecked."], "vertical_ionisation_energy_eV": {"ωB97M-V": 7.34, "PBE0-D3(BJ)": 7.44, "r²SCAN-D4": 7.46, "B2GP-PLYP-D3(BJ)": 7.61, "CCSD(T)": 7.51}, "Hartree–Fock_orbitals_[binding_eV,kinetic_eV,electrons]": [[8.1, 46.8, 2, "moved to the ionisation energy"], [8.4, 47.0, 2], [8.5, 41.3, 2], [11.2, 33.1, 2], [13.7, 30.0, 2], [15.5, 54.6, 2], [15.7, 36.6, 2], [16.2, 50.2, 6], [16.4, 46.2, 2], [16.9, 49.0, 2], [17.5, 27.7, 2], [20.5, 68.8, 2], [20.9, 65.0, 2], [21.9, 33.6, 2], [27.9, 38.8, 2], [39.5, 76.6, 4], [49.5, 49.0, 6], [80.5, 32.5, 2], [307.0, 436.0, 8], [560.5, 794.4, 4]], "BEB_cross_section_Å²": {"8 eV": 0.138, "10 eV": 1.07, "12 eV": 2.18, "15 eV": 3.81, "20 eV": 6.94, "30 eV": 11.9, "50 eV": 15.9, "70 eV": 16.9, "100 eV": 16.6, "200 eV": 13.5, "500 eV": 8.06, "1000 eV": 4.93}, "its_peak": {"eV": 77, "Å²": 17.0}, "BEB_rate_coefficient_for_Maxwellian_electrons_m³_per_s": {"kT = 2 eV": {"value": 1.2e-15, "with_the_methods'_highest_and_lowest_ionisation_energies": [1.1e-15, 1.2e-15]}, "kT = 3 eV": {"value": 6.2e-15, "with_the_methods'_highest_and_lowest_ionisation_energies": [5.9e-15, 6.2e-15]}, "kT = 5 eV": {"value": 3e-14, "with_the_methods'_highest_and_lowest_ionisation_energies": [2.9e-14, 3e-14]}, "kT = 10 eV": {"value": 1.3e-13, "with_the_methods'_highest_and_lowest_ionisation_energies": [1.3e-13, 1.3e-13]}}, "on_G₀W₀'s_levels": {"G₀W₀_levels_[binding_eV,kinetic_eV,electrons,make-up]": [[7.3, 48.5, 2, "71% Mo 4d"], [7.7, 49.4, 2, "67% Mo 4d, 21% O 2p"], [8.1, 43.3, 2, "59% Mo 4d, 28% C 2p"], [10.6, 35.2, 2, "78% C 2p"], [12.7, 31.4, 2, "49% C 2p, 44% H 1s"], [13.7, 55.3, 2, "50% O 2p, 21% C 2p"], [14.1, 44.0, 2, "45% C 2p, 24% O 2p"], [14.3, 51.6, 6, "54% O 2p, 31% C 2p"], [14.6, 40.2, 2, "51% C 2p"], [14.9, 49.2, 2, "53% O 2p, 35% C 2p"], [15.9, 26.7, 2, "62% C 2p, 24% H 1s"], [17.6, 66.2, 4, "45% O 2p, 23% C 2s"], [19.4, 34.4, 2, "35% C 2s, 35% H 1s"], [23.9, 39.6, 2, "62% C 2s, 22% H 1s"], [33.1, 77.8, 4, "58% O 2s"], [44.2, 49.2, 6, "97% Mo 4p", "DFT's"], [71.2, 32.8, 2, "94% Mo 4s", "DFT's"], [280.7, 435.4, 8, "99% C 1s", "DFT's"], [523.8, 793.7, 4, "100% O 1s", "DFT's"]], "BEB_cross_section_Å²": {"8 eV": 0.193, "10 eV": 1.33, "12 eV": 2.56, "15 eV": 4.55, "20 eV": 8.59, "30 eV": 14.1, "50 eV": 18.5, "70 eV": 19.5, "100 eV": 19.0, "200 eV": 15.2, "500 eV": 9.06, "1000 eV": 5.52}, "its_peak": {"eV": 74, "Å²": 19.5}, "BEB_rate_coefficient_for_Maxwellian_electrons_m³_per_s": {"kT = 2 eV": 1.4e-15, "kT = 3 eV": 7.6e-15, "kT = 5 eV": 3.6e-14, "kT = 10 eV": 1.5e-13}, "agreement": "Its first level, at 7.30 eV, is 1% below ωB97M-V's vertical ionisation energy. Its peak is 15% above that on Hartree–Fock's levels, and its rate at kT = 3 eV is 22% above theirs."}, "in_ωB97M-V": {"dipole_moment_D": 5.32, "mean_polarisability_Å³": 14.8}, "atoms_in_ωB97X-D3(BJ)_Å": "Mo 0.000 0.000 0.000; C 2.150 -0.242 -0.128; C 1.799 0.075 1.204; H 2.294 -1.295 -0.394; H 2.728 0.443 -0.737; H 1.686 -0.742 1.923; H 2.097 1.014 1.655; C -0.354 1.687 0.799; O -0.503 2.736 1.263; C 0.268 1.077 -1.545; O 0.477 1.771 -2.446", "run_times": ["ωB97X-D3(BJ) relaxations of a neutral species, with its vibrations, and its single points in four functionals and with spin–orbit coupling, and its ions at that structure, its Hartree–Fock orbitals and its dipole in small fields, in PySCF (11 atoms): 1,827 s on 8 vCPUs (Intel Xeon).", "ωB97X-D3(BJ) single points of a neutral and its cation, with the neutral's Hartree–Fock orbitals and G0W0 levels, in PySCF (11 atoms): 77 s on 8 vCPUs (Intel Xeon)."]}